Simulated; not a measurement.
{"formula": "In4Sb3Se", "space_group": "I-42m", "property": "surface energy and work function", "of": {"face": "(1 0 1)", "terminations": ["Se, with In at 0.71 Å beneath it as cut", "In, with Sb at 0.74 Å and In at 1.43 Å beneath it as cut"]}, "method": {"name": "r²SCAN+rVV10 on a slab", "program": "dft", "known_error": "In our r²SCAN tests, work functions were 0.2 eV too low on average and up to 0.7 (37 faces of 16 crystals), and five elements' mean surface energies within 21% of measurement; compounds' are untested."}, "notes": ["The surface stress is rough: in our test on one face of a metal, it went from 0.8 to 1.9 N/m with the mesh and the thickness.", "The cut breaks 4.2 In–Sb (2.84 Å) and 4.2 In–Se (2.77 Å) bonds per nm², for the two new faces together.", "The slab's two sides differ, so its energy and stress are their means, and any pair of numbers is in the order of the terminations.", "The slab is bare and stoichiometric. A learned potential (PET-OMat) chose its cut and starting positions, from which r²SCAN+rVV10 relaxed it, with its middle held. A reconstruction may have been missed, and no other thickness was tried.", "The values leave out spin–orbit coupling."], "caution": "Some of these results are doubtful; see the notes after them.", "structure": {"cell": {"a": 6.535, "c": 12.913}, "sites": [["In", "8i", 0.2453, 0.2453, 0.3772], ["Sb", "2a", 0, 0, 0], ["Sb", "4d", 0, 0.5, 0.25], ["Se", "2b", 0, 0, 0.5]], "relaxed_in": "r²SCAN+rVV10", "starting_structure": "a calculated one from the Alexandria database", "slab": {"atoms": 24, "thickness_A": 17.5, "surface_cell": {"a": 6.53, "b": 7.94, "gamma": 114.3}}}, "values": {"mean_surface_energy_J_per_m2": 0.4, "work_function_eV": [4.56, 3.97], "mean_tensile_surface_stress_averaged_over_directions_N_per_m": 1.3, "outer_atoms_move_out_from_slab_middle_A": [{"Se": -0.38}, {"In": -0.87}]}, "ground_state": {"method": "r²SCAN+rVV10", "program": "dft", "energy_above_hull_meV_per_atom": 103, "magnetic_order": "none"}, "notes_on_the_results": {"notes": ["Relaxing moves In atoms by up to 1.5 Å, so the values are of a face that has rearranged, and may no longer end as it was cut.", "Another cut of this face gives 0.39 J/m²."]}, "run_times": {"this_property": ["The learned potential PET-OMat, first guess at the structure, which DFT may not use (8 atoms): 10 s on 4 vCPUs (AMD EPYC).", "The learned potential PET-OMat, screening and relaxations of candidate slabs, 4 runs (at most 112 atoms): from 35 s (1 face) to 3.5 min (13 faces) on 16 vCPUs, summing to 6.5 min.", "r²SCAN+rVV10 relaxation in a fixed cell, 6 runs (cell with vacuum): from 42 s (16 atoms, 36 k-points, 6 steps) to 3.4 min (32 atoms, 18 k-points, 20 steps) on 16 vCPUs (AMD EPYC), summing to 10 min.", "r²SCAN+rVV10 single point, 8 runs: from 29 s (8 atoms, 891 k-points) to 2.0 min (48 atoms, 36 k-points, cell with vacuum) on 16 vCPUs, summing to 8.7 min.", "r²SCAN+rVV10 single point, 3 runs: from 32 s (8 atoms, 735 k-points) to 66 s (16 atoms, 432 k-points) on 16 vCPUs (AMD EPYC), summing to 2.3 min.", "r²SCAN+rVV10 single point with band energies (16 atoms, 81 k-points, bands at 20 k-points, cell with vacuum): 51 s on 16 vCPUs (AMD EPYC).", "Together these used 7.5 vCPU-hours.", "These runs were for 6 cuts of its faces together."]}}